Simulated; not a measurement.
{"formula": "Sr3NiInO6", "space_group": "P2_1/c", "property": "orbital make-up of the electronic states", "method": {"name": "r²SCAN+U (U = 2.4 eV on Ni), with Löwdin's projections of the states", "program": "our DFT code", "known_error": "In our tests on eleven compounds of Cr to Ni, VASP's U, which acts on other orbitals than our DFT code's, gave the d states 1 to 9 points more of the valence edge, in one made the lowest empty state another band's, and moved the d states' centre up by up to 0.4 eV and the anion's p down by up to 0.6 in the five where those were compared, while another choice of orbitals often changes a share by 10 to 60% of itself."}, "notes": ["Our DFT code projects the states on free atoms' orbitals, made orthogonal by Löwdin's method, and our own script averages over energy, so counts and shares are approximate.", "A shell's centre is the mean energy of the middle 80% of its filled states, over all its element's atoms, and its marks are the means around their 10% and 90% points. Its count includes its share of the bonds, so a formally empty shell has one too.", "What a shell has below the lowest energy that is counted, as in the 2s bands of N, O and F, is left out, so its count can be short.", "Energies are from the valence-band top, and states are counted down to −12 eV, or −17 for In 5s. A shell may have gaps between its marks, so its centre is a mean and needn't be a level. Weight in a distant band can pull a mark far out, and the centre too.", "The U lowers the filled states of the shell that it acts on and raises the empty ones, so these figures depend on its size.", "The shares of the highest filled and the lowest empty state are means over any states that are degenerate with them. Those within 0.3 eV can differ, since a flatter band nearby can outweigh that state.", "The rest of the states lies in shells that aren't named, such as most elements' outer s, or in no orbital, as between the atoms. Most metals' empty p shells aren't projected on, so their neighbours' counts and shares take in part of that weight.", "The empty d shell of Sr is projected on for the shares, and not for the counts.", "The d shell of Sr is wide enough to take in part of the neighbours' states, so its weight in the filled states can be too high.", "These states are calculated without spin–orbit coupling, which would split In 5p.", "The remaining notes are on the crystal's structure and ground state.", "In our tests on oxides, the gap in r²SCAN with a U missed measured ones by 0.5 eV on average, and was about as often too wide as too narrow.", "r²SCAN+U can choose the wrong magnetic order, or give one to a crystal that really has none."], "caution": "The crystal's structure or ground state is in some doubt; see the notes after the results.", "values": {"filled_shells": {"Ni 3d": {"electrons_per_atom": 8.1, "centre_eV": -3.43, "lower_mark_eV": -5.1, "upper_mark_eV": -1.2}, "In 5s": {"electrons_per_atom": 0.6, "centre_eV": -5.17, "lower_mark_eV": -5.9, "upper_mark_eV": -2.8}, "In 5p": {"electrons_per_atom": 0.7, "centre_eV": -3.14, "lower_mark_eV": -4.6, "upper_mark_eV": -1.9}, "O 2p": {"electrons_per_atom": 5.2, "centre_eV": -2.22, "lower_mark_eV": -4.5, "upper_mark_eV": -0.9}}, "shares_within_0.3_eV_of_the_valence_band_top_percent": {"O 2p": 71, "Ni 3d": 21, "Sr 4d": 4, "the rest": 3}, "shares_within_0.3_eV_of_the_conduction_band_bottom_percent": {"O 2p": 54, "Ni 3d": 37, "Sr 4d": 4, "the rest": 4}, "shares_of_the_highest_filled_state_percent": {"O 2p": 74, "Ni 3d": 21, "Sr 4d": 3, "the rest": 3}, "shares_of_the_lowest_empty_state_percent": {"O 2p": 50, "Ni 3d": 39, "Sr 4d": 5, "the rest": 5}, "other_spins_edge_below_the_valence_band_top_eV": 0.69, "other_spins_edge_above_the_conduction_band_bottom_eV": 1.56, "top_and_bottom_have_opposite_spins": false}, "structure": {"cell": {"a": 9.358, "b": 9.65, "c": 6.618, "beta": 93.52}, "sites": [["Sr", "4e", 0.0578, 0.1857, 0.6157], ["Sr", "4e", 0.2555, 0.6291, 0.2596], ["Sr", "4e", 0.4266, 0.1859, 0.8765], ["Ni", "2a", 0, 0, 0], ["Ni", "2d", 0.5, 0, 0.5], ["In", "4e", 0.2482, 0.5022, 0.755], ["O", "4e", 0.0184, 0.0624, 0.2761], ["O", "4e", 0.1341, 0.6698, 0.6018], ["O", "4e", 0.1796, 0.0965, 0.963], ["O", "4e", 0.2999, 0.0996, 0.5401], ["O", "4e", 0.3902, 0.6596, 0.9198], ["O", "4e", 0.4719, 0.0625, 0.2157]], "relaxed_in": "r²SCAN+U (U = 2.4 eV on Ni)", "starting_structure": "a calculated one from the Alexandria database"}, "ground_state": {"method": "r²SCAN+U", "program": "our DFT code", "energy_above_hull_meV_per_atom": 0, "magnetic_order": "ferromagnetic", "kind_of_order_is_decided_in_this_method": false}, "notes_on_the_results": {"notes": ["The remaining notes are on the crystal's structure and ground state.", "The magnetic order is undecided, since the lowest states are too close to rank with confidence.", "The gap depends on the order: in r²SCAN+U and on the same k-points, another state, with opposed spins and no net moment, has a gap that is 0.07 eV wider.", "The electrons with a U may settle in several states, and this is the lowest that a search found in this cell."]}, "run_times": {"this_property": ["Our DFT code, r²SCAN+U single point with density of states, 2 runs (44 atoms, 45 k-points, 324-point k-mesh for the density of states, spin-polarised): 11 to 13 min each on 16 vCPUs (Intel Xeon).", "Of these, the runs added for the analysis of the shells (methods run: r²SCAN+U) used 3.5 vCPU-hours.", "Of these, the runs added for the analysis of the band edges (methods run: r²SCAN+U) used 3.0 vCPU-hours.", "A calculation may also rest on runs that weren't added for it."]}}